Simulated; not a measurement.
{"material": "Cu(111) on TiO₂(110) (rutile structure)", "family": "metal films on oxides and halides", "design": {"metal": "Cu(111)", "substrate": "TiO2(110)"}, "interface": "Cu(111) on TiO₂(110) (rutile structure)", "metal_structure": "fcc", "model": "A clean film on a clean face, at 0 K. It is strained to a common cell with at least six of its atoms to a layer, and never to a smaller one or a multiple of that, even where the two lattices match, so it usually meets the face at many different sites. The work of adhesion is the work to part them, or twice the metal's surface energy if that is less. The contact angle follows from it by the Young–Dupré equation.", "method": "r²SCAN+rVV10 with PAW, in the DFT code. The film was then moved to slabs of six and of seven layers, relaxed beforehand in the face's smallest cell. The work to part is the mean on those two, and the DFT structure and the distances are on seven layers. The ceramic's surface energy is the mean for slabs of six and of seven layers, which give 0.87 and 0.96 J/m², by r²SCAN+rVV10, with its own PAW datasets and a smooth cutoff centred on 540 eV. Those two had every atom free, 0.05 eV of smearing and a dipole correction. Each material's crystal, the ceramic's surface energy, the metal's and an insulator's band edges were calculated once beforehand, and aren't among this design's timed runs. The crystals and edges are from the DFT code, and a surface energy whose method isn't given above is from the DFT code.", "check_against_measurements": {"summary": "The work of adhesion was compared with published wetting, mostly read at second hand (Harding 1970, Ogino 1973, Li 1992, Gladkikh 2015, and others). Nearly all is of liquid drops, whose works were divided by 0.78, the median ratio of the liquids' measured tensions to the calculated surface energies. On 46 pairs, changes were 0.73 J/m² off, against 0.84 for predicting none, but changes of substrate alone were no better than predicting none, and Fe, Co and Ni on silica came out about 1 J/m² too low. So the least change is supported only for a change of metal. A single contact angle, fitted to all pairs, does better, at 0.60. Pairs that reacted in the laboratory were left out, though some are allowed here, such as Ti on MgO. The angle was not scored, and the height and the barrier are unchecked. Three pairs that were found later, on Y₂O₃ and BaTiO₃, were missed by 0.4 to 0.6 J/m², and leave those figures nearly as they are. Only 16 of the listed crystals were compared, so the rest are unchecked, as are films of Sb, Bi and compounds.", "properties": {"work of adhesion": {"bar": "missed, with an error in a change of 0.73 J/m² where at most 0.45 was allowed, and 73% of signs right where 80% were needed", "least_change_taken_as_resolved": "0.8 J/m²"}}, "failed": {"a work of adhesion's change between two substrates": "an error in a change of 0.68 J/m², against a bar of 0.45 and 0.60 for predicting no change"}}, "warnings": ["There is no Hubbard U, and no spin unless the metal is a magnet, so electrons that pass to the oxide's cations are poorly described."], "caution": "Some of these results are doubtful; see the notes after them.", "work_of_adhesion_J_per_m2": 0.86, "work_to_part_J_per_m2": 0.86, "work_to_part_before_sides_relax_J_per_m2": null, "work_to_part_by_PET_MAD_J_per_m2": null, "given_back_as_sides_relax_J_per_m2": null, "contact_angle_degrees": 122, "metal_surface_energy_J_per_m2": 1.85, "ceramic_surface_energy_mean_of_both_faces_J_per_m2": 0.91, "first_layer_above_highest_ceramic_atom_angstrom": 1.81, "first_layer_to_nearest_ceramic_atom": {"Cu–O": {"least_angstrom": 1.91, "mean_angstrom": 2.68, "film_atoms": 14, "film_atoms_near_the_least": 4, "near_means_within_angstrom": 0.35}, "Cu–Ti": {"least_angstrom": 3.24, "mean_angstrom": 3.4, "film_atoms": 14, "film_atoms_near_the_least": 13, "near_means_within_angstrom": 0.35}}, "in_the_top_angstrom_of_a_cell_of_the_bare_face": "1 O", "area_angstrom2": 76.5, "film_principal_strains": [0.0233, -0.027], "angle_as_laid_between_film_shortest_in_plane_bond_and_face_shortest_repeat_degrees": 10.4, "k_mesh": [4, 2, 1], "electron_barrier_with_HSE06_edges_eV": null, "ceramic_HSE06_gap_on_its_mesh_eV": 3.39, "barrier_range_over_the_middle_atoms_eV": null, "barrier_definition": "The bulk's HSE06 conduction edge, lined up on the electrostatic potential at the slab's middle atoms, less the slab's r²SCAN+rVV10 Fermi level. The range is the span of those atoms' line-ups. That span is between single sites of a thin, relaxed slab, and isn't the mean's error. In 173 test designs the innermost atoms alone moved the mean by at most about 0.25 eV.", "bulk_HSE06_and_r2SCAN_edges_seconds_on_16_CPUs": 7, "structure_relaxed_by_PET_MAD": {"cell_angstrom": [[-6.482, 0.0, 0.0], [0.0, -11.807, 0.0], [0.0, 0.0, 28.027]], "elements": ["O", "O", "O", "O", "Ti", "Ti", "Ti", "Ti", "Ti", "Ti", "Ti", "Ti", "O", "O", "O", "O", "O", "O", "O", "O", "O", "O", "O", "O", "O", "O", "O", "O", "Ti", "Ti", "Ti", "Ti", "Ti", "Ti", "Ti", "Ti", "O", "O", "O", "O", "O", "O", "O", "O", "O", "O", "O", "O", "O", "O", "O", "O", "Ti", "Ti", "Ti", "Ti", "Ti", "Ti", "Ti", "Ti", "O", "O", "O", "O", "O", "O", "O", "O", "O", "O", "O", "O", "Cu", "Cu", "Cu", "Cu", "Cu", "Cu", "Cu", "Cu", "Cu", "Cu", "Cu", "Cu", "Cu", "Cu", "Cu", "Cu", "Cu", "Cu", "Cu", "Cu", "Cu", "Cu", "Cu", "Cu", "Cu", "Cu", "Cu", "Cu", "Cu", "Cu", "Cu", "Cu", "Cu", "Cu", "Cu", "Cu", "Cu", "Cu", "Cu", "Cu", "Cu", "Cu", "Cu", "Cu", "Cu", "Cu", "Cu", "Cu", "Cu", "Cu", "Cu", "Cu", "Cu", "Cu", "Cu", "Cu"], "positions_angstrom": [[-3.239, -8.846, 5.5], [-3.239, -5.894, 5.5], [-3.239, -2.942, 5.5], [-3.239, -11.798, 5.5], [-6.48, -8.854, 6.844], [-6.48, -5.902, 6.844], [-6.48, -2.95, 6.844], [-6.48, -11.805, 6.844], [-3.239, -7.364, 6.58], [-3.239, -4.412, 6.58], [-3.239, -1.46, 6.58], [-3.239, -10.316, 6.58], [-5.279, -7.372, 6.556], [-5.279, -4.42, 6.556], [-5.279, -1.468, 6.556], [-5.279, -10.324, 6.556], [-1.199, -7.371, 6.554], [-1.199, -4.42, 6.554], [-1.199, -1.468, 6.554], [-1.199, -10.323, 6.554], [-3.239, -8.854, 8.021], [-3.239, -5.902, 8.021], [-3.239, -2.95, 8.021], [-3.239, -11.806, 8.021], [-6.482, -8.854, 8.69], [-6.482, -5.902, 8.69], [-6.482, -2.95, 8.69], [-6.482, -11.806, 8.69], [-3.241, -8.856, 9.963], [-3.241, -5.904, 9.963], [-3.241, -2.952, 9.963], [-3.241, 0.0, 9.963], [0.0, -7.38, 9.963], [0.0, -4.428, 9.963], [0.0, -1.476, 9.963], [0.0, -10.331, 9.963], [-1.972, -7.38, 9.963], [-1.972, -4.428, 9.963], [-1.972, -1.476, 9.963], [-1.972, -10.331, 9.963], [-4.509, -7.38, 9.963], [-4.509, -4.428, 9.963], [-4.509, -1.476, 9.963], [-4.509, -10.331, 9.963], [-6.482, -8.858, 11.285], [-6.481, -5.905, 11.288], [-6.482, -2.951, 11.287], [-6.48, -11.806, 11.284], [-3.237, -8.869, 12.018], [-3.237, -5.915, 11.992], [-3.245, -2.937, 11.996], [-3.244, 0.008, 12.023], [-6.487, -8.856, 13.131], [-6.479, -5.903, 13.135], [-6.481, -2.95, 13.134], [-6.474, -11.806, 13.129], [-3.241, -7.358, 13.286], [-3.239, -4.411, 13.272], [-3.237, -1.463, 13.289], [-3.238, -10.311, 13.303], [-5.248, -7.384, 13.393], [-5.248, -4.425, 13.396], [-5.247, -1.475, 13.402], [-5.247, -10.33, 13.403], [-1.232, -7.382, 13.408], [-1.229, -4.432, 13.402], [-1.23, -1.475, 13.397], [-1.232, -10.338, 13.404], [-3.228, -8.852, 14.573], [-3.243, -5.895, 14.5], [-3.241, -2.959, 14.509], [-3.249, -11.81, 14.59], [-7.096, -2.325, 16.391], [-11.33, -1.489, 16.377], [-8.944, -0.599, 16.35], [-7.53, -4.863, 16.364], [-5.286, -4.013, 16.361], [-9.416, -3.149, 16.392], [-7.966, -7.391, 16.378], [-5.722, -6.552, 16.388], [-9.879, -5.722, 16.397], [-8.448, -9.89, 16.361], [-6.176, -9.087, 16.402], [-10.358, -8.281, 16.364], [-6.646, -11.604, 16.403], [-10.85, -10.802, 16.342], [-8.556, -1.998, 18.401], [-6.235, -1.174, 18.437], [-10.4, -0.336, 18.41], [-9.015, -4.539, 18.404], [-6.705, -3.705, 18.424], [-10.863, -2.863, 18.412], [-9.474, -7.085, 18.406], [-7.166, -6.232, 18.425], [-11.315, -5.387, 18.412], [-9.936, -9.62, 18.405], [-7.625, -8.767, 18.428], [-5.286, -7.919, 18.415], [-8.092, -11.289, 18.414], [-5.752, -10.454, 18.425], [-10.001, -1.702, 20.471], [-7.686, -0.858, 20.471], [-5.371, -0.015, 20.471], [-10.464, -4.232, 20.471], [-8.149, -3.388, 20.471], [-5.834, -2.545, 20.471], [-10.927, -6.762, 20.471], [-8.612, -5.918, 20.471], [-6.297, -5.075, 20.471], [-11.39, -9.292, 20.471], [-9.075, -8.449, 20.471], [-6.76, -7.605, 20.471], [-9.538, -10.979, 20.471], [-7.223, -10.135, 20.471], [-7.223, -2.264, 22.527], [-11.39, -1.42, 22.527], [-9.075, -0.577, 22.527], [-7.686, -4.794, 22.527], [-5.371, -3.95, 22.527], [-9.538, -3.107, 22.527], [-8.149, -7.324, 22.527], [-5.834, -6.481, 22.527], [-10.001, -5.637, 22.527], [-8.612, -9.854, 22.527], [-6.297, -9.011, 22.527], [-10.464, -8.167, 22.527], [-6.76, -11.541, 22.527], [-10.927, -10.698, 22.527]]}, "structure_relaxed_by_DFT": {"cell_angstrom": [[-6.482, 0.0, 0.0], [0.0, -11.807, 0.0], [0.0, 0.0, 41.1]], "elements": ["O", "O", "O", "O", "Ti", "Ti", "Ti", "Ti", "Ti", "Ti", "Ti", "Ti", "O", "O", "O", "O", "O", "O", "O", "O", "O", "O", "O", "O", "O", "O", "O", "O", "Ti", "Ti", "Ti", "Ti", "Ti", "Ti", "Ti", "Ti", "O", "O", "O", "O", "O", "O", "O", "O", "O", "O", "O", "O", "O", "O", "O", "O", "Ti", "Ti", "Ti", "Ti", "Ti", "Ti", "Ti", "Ti", "O", "O", "O", "O", "O", "O", "O", "O", "O", "O", "O", "O", "O", "O", "O", "O", "Ti", "Ti", "Ti", "Ti", "Ti", "Ti", "Ti", "Ti", "O", "O", "O", "O", "O", "O", "O", "O", "O", "O", "O", "O", "O", "O", "O", "O", "Ti", "Ti", "Ti", "Ti", "Ti", "Ti", "Ti", "Ti", "O", "O", "O", "O", "O", "O", "O", "O", "O", "O", "O", "O", "O", "O", "O", "O", "Ti", "Ti", "Ti", "Ti", "Ti", "Ti", "Ti", "Ti", "O", "O", "O", "O", "O", "O", "O", "O", "O", "O", "O", "O", "O", "O", "O", "O", "Ti", "Ti", "Ti", "Ti", "Ti", "Ti", "Ti", "Ti", "O", "O", "O", "O", "O", "O", "O", "O", "O", "O", "O", "O", "Cu", "Cu", "Cu", "Cu", "Cu", "Cu", "Cu", "Cu", "Cu", "Cu", "Cu", "Cu", "Cu", "Cu", "Cu", "Cu", "Cu", "Cu", "Cu", "Cu", "Cu", "Cu", "Cu", "Cu", "Cu", "Cu", "Cu", "Cu", "Cu", "Cu", "Cu", "Cu", "Cu", "Cu", "Cu", "Cu", "Cu", "Cu", "Cu", "Cu", "Cu", "Cu", "Cu", "Cu", "Cu", "Cu", "Cu", "Cu", "Cu", "Cu", "Cu", "Cu", "Cu", "Cu", "Cu", "Cu"], "positions_angstrom": [[-3.147, -8.87, 5.506], [-3.147, -5.918, 5.506], [-3.147, -2.966, 5.506], [-3.147, -0.015, 5.506], [0.094, -8.869, 7.003], [0.094, -5.918, 7.003], [0.094, -2.966, 7.002], [0.094, -0.014, 7.003], [-3.146, -7.396, 6.566], [-3.146, -4.444, 6.566], [-3.146, -1.492, 6.567], [-3.146, 1.46, 6.565], [-5.167, -7.393, 6.666], [-5.167, -4.441, 6.666], [-5.167, -1.49, 6.666], [-5.167, 1.462, 6.666], [-1.127, -7.393, 6.665], [-1.127, -4.441, 6.666], [-1.127, -1.49, 6.666], [-1.126, 1.462, 6.665], [-3.147, -8.869, 8.055], [-3.147, -5.917, 8.055], [-3.147, -2.965, 8.055], [-3.147, -0.013, 8.055], [0.096, -8.871, 21.833], [0.095, -5.919, 21.834], [0.095, -2.967, 21.834], [0.095, -0.014, 21.833], [-3.145, -8.873, 23.093], [-3.145, -5.922, 23.081], [-3.147, -2.967, 23.077], [-3.146, -0.016, 23.091], [0.096, -7.396, 23.013], [0.095, -4.443, 23.014], [0.095, -1.491, 23.013], [0.095, 1.46, 23.013], [-1.862, -7.398, 23.11], [-1.862, -4.443, 23.11], [-1.862, -1.487, 23.111], [-1.862, 1.461, 23.114], [-4.43, -7.398, 23.113], [-4.43, -4.444, 23.111], [-4.43, -1.487, 23.111], [-4.43, 1.462, 23.115], [0.092, -8.871, 24.402], [0.094, -5.92, 24.403], [0.096, -2.966, 24.403], [0.097, -0.016, 24.402], [-3.142, -8.881, 25.092], [-3.144, -5.935, 25.066], [-3.147, -2.956, 25.064], [-3.146, -0.006, 25.09], [0.087, -8.874, 26.206], [0.09, -5.922, 26.208], [0.102, -2.97, 26.208], [0.104, -0.018, 26.206], [-3.154, -7.396, 26.387], [-3.145, -4.447, 26.357], [-3.135, -1.499, 26.38], [-3.145, 1.456, 26.396], [-5.153, -7.399, 26.496], [-5.152, -4.444, 26.494], [-5.146, -1.491, 26.5], [-5.148, 1.463, 26.496], [-1.144, -7.4, 26.501], [-1.139, -4.447, 26.494], [-1.137, -1.492, 26.495], [-1.141, 1.454, 26.497], [-3.132, -8.876, 27.652], [-3.144, -5.914, 27.574], [-3.143, -2.978, 27.57], [-3.155, -0.02, 27.643], [3.336, -8.87, 18.586], [3.336, -5.919, 18.584], [3.336, -2.966, 18.584], [3.336, -0.014, 18.586], [0.095, -8.871, 19.791], [0.095, -5.92, 19.792], [0.095, -2.968, 19.791], [0.095, -0.016, 19.792], [3.336, -7.407, 19.82], [3.336, -4.454, 19.813], [3.336, -1.5, 19.816], [3.336, 1.45, 19.824], [1.356, -7.394, 19.857], [1.356, -4.442, 19.856], [1.356, -1.49, 19.856], [1.356, 1.461, 19.856], [-1.167, -7.394, 19.857], [-1.167, -4.442, 19.856], [-1.167, -1.49, 19.857], [-1.167, 1.461, 19.857], [3.335, -8.87, 21.138], [3.336, -5.918, 21.134], [3.335, -2.964, 21.134], [3.336, -0.012, 21.138], [6.576, -8.869, 15.324], [6.576, -5.917, 15.324], [6.576, -2.965, 15.324], [6.576, -0.013, 15.324], [3.336, -8.87, 16.512], [3.336, -5.918, 16.509], [3.336, -2.966, 16.508], [3.336, -0.015, 16.511], [6.576, -7.394, 16.6], [6.576, -4.442, 16.6], [6.576, -1.49, 16.6], [6.576, 1.462, 16.601], [4.61, -7.393, 16.595], [4.61, -4.441, 16.595], [4.61, -1.489, 16.595], [4.61, 1.463, 16.596], [2.06, -7.393, 16.595], [2.06, -4.441, 16.595], [2.06, -1.489, 16.595], [2.06, 1.463, 16.596], [6.576, -8.869, 17.872], [6.576, -5.917, 17.872], [6.576, -2.965, 17.872], [6.576, -0.014, 17.872], [9.817, -8.87, 12.059], [9.817, -5.918, 12.058], [9.817, -2.966, 12.058], [9.817, -0.014, 12.059], [6.576, -8.87, 13.408], [6.576, -5.918, 13.408], [6.576, -2.966, 13.409], [6.576, -0.015, 13.408], [9.817, -7.401, 13.247], [9.818, -4.448, 13.246], [9.817, -1.497, 13.246], [9.817, 1.455, 13.248], [7.836, -7.393, 13.334], [7.836, -4.442, 13.333], [7.836, -1.49, 13.333], [7.836, 1.462, 13.334], [5.315, -7.393, 13.333], [5.316, -4.442, 13.333], [5.316, -1.49, 13.333], [5.315, 1.462, 13.333], [9.817, -8.868, 14.613], [9.817, -5.916, 14.612], [9.817, -2.964, 14.612], [9.817, -0.012, 14.612], [13.058, -8.869, 8.797], [13.058, -5.917, 8.797], [13.058, -2.965, 8.796], [13.058, -0.013, 8.797], [9.816, -8.87, 9.879], [9.816, -5.918, 9.88], [9.816, -2.966, 9.88], [9.816, -0.015, 9.88], [13.057, -7.394, 10.185], [13.057, -4.442, 10.185], [13.057, -1.49, 10.185], [13.057, 1.462, 10.185], [11.103, -7.393, 10.05], [11.103, -4.441, 10.05], [11.102, -1.49, 10.05], [11.103, 1.462, 10.05], [8.531, -7.393, 10.05], [8.531, -4.441, 10.05], [8.531, -1.49, 10.05], [8.531, 1.462, 10.05], [13.058, -8.869, 11.359], [13.058, -5.917, 11.358], [13.058, -2.965, 11.359], [13.058, -0.013, 11.358], [-7.098, -2.319, 29.476], [-11.327, -1.487, 29.478], [-8.948, -0.584, 29.429], [-7.525, -4.858, 29.463], [-5.276, -4.015, 29.458], [-9.421, -3.146, 29.465], [-7.958, -7.382, 29.486], [-5.705, -6.555, 29.476], [-9.874, -5.723, 29.464], [-8.449, -9.875, 29.451], [-6.166, -9.089, 29.505], [-10.354, -8.279, 29.424], [-6.645, -11.6, 29.504], [-10.851, -10.795, 29.457], [-8.561, -2.001, 31.477], [-6.239, -1.177, 31.52], [-10.4, -0.337, 31.493], [-9.013, -4.542, 31.478], [-6.702, -3.702, 31.506], [-10.86, -2.864, 31.496], [-9.472, -7.088, 31.479], [-7.159, -6.231, 31.511], [-11.309, -5.389, 31.493], [-9.935, -9.617, 31.482], [-7.625, -8.769, 31.515], [-5.283, -7.923, 31.497], [-8.1, -11.29, 31.495], [-5.759, -10.458, 31.519], [-10.011, -1.713, 33.543], [-7.696, -0.869, 33.543], [-5.381, -0.026, 33.543], [-10.474, -4.243, 33.543], [-8.159, -3.4, 33.543], [-5.844, -2.556, 33.543], [-10.937, -6.773, 33.543], [-8.622, -5.93, 33.543], [-6.307, -5.086, 33.543], [-11.4, -9.303, 33.543], [-9.085, -8.46, 33.543], [-6.77, -7.616, 33.543], [-9.548, -10.99, 33.543], [-7.233, -10.147, 33.543], [-7.233, -2.275, 35.599], [-11.4, -1.432, 35.599], [-9.085, -0.588, 35.599], [-7.696, -4.805, 35.599], [-5.381, -3.962, 35.599], [-9.548, -3.118, 35.599], [-8.159, -7.335, 35.599], [-5.844, -6.492, 35.599], [-10.011, -5.649, 35.599], [-8.622, -9.866, 35.599], [-6.307, -9.022, 35.599], [-10.474, -8.179, 35.599], [-6.77, -11.552, 35.599], [-10.937, -10.709, 35.599]]}, "notes_on_the_results": {"warnings": ["The energies of rutile's (110) slabs swing between odd and even numbers of layers. The work to part is 0.81 J/m² on six layers and 0.92 on seven, and thicker slabs weren't tried under this film."], "why_null": "work_to_part_before_sides_relax_J_per_m2, work_to_part_by_PET_MAD_J_per_m2 and given_back_as_sides_relax_J_per_m2 weren't calculated for the slabs that give the work to part. Values of electron_barrier_with_HSE06_edges_eV and barrier_range_over_the_middle_atoms_eV that aren't known to be sound are left out."}, "run_times": ["search of a film's placings with PET-MAD (128 atoms): 68 s on 16 vCPUs (Intel Xeon).", "r²SCAN+rVV10 relaxation of a slab, 5 runs (56 to 128 atoms): 32 to 222 s each on 16 vCPUs (AMD EPYC, Intel Xeon).", "r²SCAN+rVV10 relaxation of a joined cell, 2 runs (200 to 224 atoms): 329 to 367 s each on 32 vCPUs (AMD EPYC, Intel Xeon).", "r²SCAN+rVV10 relaxation of a bare slab, 4 runs (144 to 168 atoms): 77 to 346 s each on 16 vCPUs (AMD EPYC).", "r²SCAN+rVV10 relaxation of a bare film in the DFT code, 4 runs (56 atoms): 75 to 95 s each on 16 vCPUs (AMD EPYC)."]}